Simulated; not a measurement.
{"formula": "NiMnS3", "space_group": "R-3", "property": "band gap", "method": {"name": "HSE06, without phonons or spin–orbit coupling", "program": "dft", "known_error": "In our tests on 44 magnetic insulators of 3d metals, HSE06 missed the measured gap, mostly an edge of absorption, by 0.7 eV on average, and was usually too wide."}, "notes": ["The least direct gap is taken within one spin.", "HSE06's band edges were sought on its k-mesh, at points where the ground state's bands lie at or near their edges, and where its own levels pointed to a narrower gap. So a place that symmetry doesn't fix is usually taken from those bands, and is only rough.", "HSE06 can open a false gap in a magnetic chalcogenide, pnictide or intermetallic compound of V, Cr, Fe, Co or Ni that is really a metal, or make a real gap far too wide: in one of our tests three times the measured one.", "Coordinates of k are in the reciprocal axes of the conventional cell.", "The remaining notes are on the crystal's structure and ground state.", "r²SCAN can give a metal moments that are too large, or that the real one lacks, and can choose the wrong order."], "caution": "The crystal's structure or ground state is in some doubt; see the notes after the results.", "structure": {"cell": {"a": 5.868, "c": 15.9}, "sites": [["Ni", "6c", 0, 0, 0.1483], ["Mn", "6c", 0, 0, 0.3447], ["S", "18f", -0.0077, 0.3054, 0.7495]], "relaxed_in": "r²SCAN", "starting_structure": "a calculated one from the Alexandria database"}, "values": {"band_gap_eV": 0.27, "gap_type": "indirect", "valence_top_at": "Γ", "conduction_bottom_at": "near k = (0.08, 0.41, 0.78)", "least_direct_gap_eV": 0.74, "least_direct_gap_at": "Γ"}, "ground_state": {"method": "r²SCAN", "program": "dft", "energy_above_hull_meV_per_atom": 75, "band_gap_eV": 0.0, "magnetic_order": "ferrimagnetic"}, "notes_on_the_results": {"notes": ["Both edges belong to the majority spin.", "The remaining notes are on the crystal's structure and ground state.", "The ground state's bands, in r²SCAN, touch or overlap only slightly, and that functional can close a real gap."]}, "run_times": {"this_property": ["HSE06 single point with band energies, 3 runs (10 atoms, 100 k-points, spin-polarised): from 34 s (bands at 8 k-points) to 92 s (bands at 3 k-points) on 16 vCPUs, summing to 2.8 min.", "PBEsol+U single point, 6 runs (10 atoms, 16 k-points, spin-polarised): 8 to 15 s each on 4 vCPUs (Intel Xeon), summing to 68 s.", "PBEsol+U search for the lowest filling of the orbitals (10 atoms, 16 k-points, spin-polarised, light settings): 18 s on 4 vCPUs (Intel Xeon).", "Together these used 50 vCPU-minutes."]}}